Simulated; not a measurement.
{"formula": "Mg48Si34O85(OH)62", "space_group": "Pm", "property": "the thermal expansion, the Grüneisen parameter, and the volume and bulk modulus when warm", "method": {"name": "quasi-harmonic phonons, starting from the crystal as relaxed in r²SCAN", "program": "The DFT code; the learned potential PET-OMAD; the learned potential PET-MAD; the learned potential PET-OMat", "settings": {"functional": "r2SCAN", "axes": false}, "run_in": "r²SCAN", "in_general": "Phonons at a few wavevectors are calculated with the crystal pulled and pushed, after relaxing it in the chosen functional. Grüneisen's relation gives the expansion, at the volume of 0 K. Further anharmonicity and magnetic disorder are left out. For 50 simple crystals at 300 K, PBEsol and r²SCAN were typically 5–10% off measurement, and one time in ten a quarter off (Adachi, 2009; Corruccini and Gniewek, 1961; others). The DFT code gives the forces and stresses. Our own scripts take the compliance and the phonons by finite differences, and sum over the modes. Learned potentials, on structures that they relaxed, usually guide the choice of wavevectors and swelling.", "caveats": ["Here the full approximation takes each frequency as a straight line in the strain. In our test on seven cubic crystals, a fifth to a third of its rise over the first-order value came from that simplification."]}, "values": {"mean_linear_thermal_expansion_at_300_K_by_r²SCAN_in_10⁻⁶/K": null, "mean_linear_thermal_expansion_from_300_to_1000_K_by_r²SCAN_in_10⁻⁶/K": null, "mean_Grüneisen_parameter_at_300_K_by_r²SCAN": null, "thermal_pressure_coefficient_at_300_K_by_r²SCAN_in_MPa/K": null, "Reuss_bulk_modulus_at_300_K_by_r²SCAN_in_GPa": null, "heat_capacity_at_constant_pressure_at_300_K_by_r²SCAN_in_J/(K·mol_of_atoms)": null, "volume_at_300_K_with_vibrations_by_r²SCAN_in_Å³_per_atom": null, "mean_linear_thermal_expansion_at_300_K_in_the_full_quasi-harmonic_approximation_by_r²SCAN_in_10⁻⁶/K": null, "share_of_the_positive_part_of_the_expansion_at_300_K_that_modes_with_a_negative_Grüneisen_parameter_cancel_by_r²SCAN_in_%": null}, "structure": {"cell": {"a": 7.27, "b": 9.238, "c": 43.406, "beta": 91.3}, "sites": [["Mg", "1a", 0, 0, 0], ["Mg", "1a", -0.0029, 0, 0.2498], ["Mg", "1a", 0.0213, 0, 0.1247], ["Mg", "1a", 0.827, 0, 0.6263], ["Mg", "1a", 0.8335, 0, 0.5017], ["Mg", "1a", 0.8597, 0, 0.7507], ["Mg", "1a", 0.9031, 0, 0.3765], ["Mg", "1a", 0.9339, 0, 0.8752], ["Mg", "1b", 0.0166, 0.5, 0.0623], ["Mg", "1b", 0.0154, 0.5, 0.1871], ["Mg", "1b", 0.8253, 0.5, 0.5641], ["Mg", "1b", 0.8377, 0.5, 0.6885], ["Mg", "1b", 0.8536, 0.5, 0.4391], ["Mg", "1b", 0.892, 0.5, 0.8131], ["Mg", "1b", 0.9496, 0.5, 0.3124], ["Mg", "1b", 0.9727, 0.5, 0.9375], ["Mg", "2c", -0.0111, 0.3341, 0.25], ["Mg", "2c", 0.0025, 0.3344, 1.0003], ["Mg", "2c", 0.0161, 0.1657, 0.0627], ["Mg", "2c", 0.0119, 0.1658, 0.1875], ["Mg", "2c", 0.0194, 0.3342, 0.125], ["Mg", "2c", 0.8278, 0.3342, 0.626], ["Mg", "2c", 0.8275, 0.1658, 0.5638], ["Mg", "2c", 0.8375, 0.1657, 0.6882], ["Mg", "2c", 0.8373, 0.3342, 0.5014], ["Mg", "2c", 0.8567, 0.3344, 0.7504], ["Mg", "2c", 0.8622, 0.1659, 0.4389], ["Mg", "2c", 0.893, 0.1664, 0.8125], ["Mg", "2c", 0.8975, 0.3342, 0.3759], ["Mg", "2c", 0.9341, 0.3353, 0.8753], ["Mg", "2c", 0.9551, 0.1659, 0.313], ["Mg", "2c", 0.9715, 0.1664, 0.9381], ["H", "1a", 0.1132, 0, 0.5456], ["H", "1a", 0.1179, 0, 0.6675], ["H", "1a", 0.1578, 0, 0.4242], ["H", "1a", 0.1645, 0, 0.7894], ["H", "1a", 0.2212, 0, 0.9146], ["H", "1a", 0.2366, 0, 0.2945], ["H", "1a", 0.2756, 0, 0.0395], ["H", "1a", 0.281, 0, 0.1664], ["H", "1a", 0.5619, 0, 0.5856], ["H", "1a", 0.5804, 0, 0.7119], ["H", "1a", 0.587, 0, 0.4576], ["H", "1a", 0.6449, 0, 0.8361], ["H", "1a", 0.6712, 0, 0.3316], ["H", "1a", 0.6984, 0, 0.9605], ["H", "1a", 0.7243, 0, 0.2044], ["H", "1a", 0.734, 0, 0.0826], ["H", "1b", 0.111, 0.5, 0.6065], ["H", "1b", 0.1257, 0.5, 0.4847], ["H", "1b", 0.1339, 0.5, 0.7284], ["H", "1b", 0.1989, 0.5, 0.8528], ["H", "1b", 0.1817, 0.5, 0.3573], ["H", "1b", 0.2567, 0.5, 0.9762], ["H", "1b", 0.2635, 0.5, 0.2309], ["H", "1b", 0.2839, 0.5, 0.1028], ["H", "1b", 0.5661, 0.5, 0.6487], ["H", "1b", 0.5674, 0.5, 0.5222], ["H", "1b", 0.6047, 0.5, 0.775], ["H", "1b", 0.6156, 0.5, 0.3942], ["H", "1b", 0.6686, 0.5, 0.8973], ["H", "1b", 0.6942, 0.5, 0.2648], ["H", "1b", 0.7237, 0.5, 0.0217], ["H", "1b", 0.7346, 0.5, 0.1435], ["H", "2c", 0.2227, 0.3266, 0.9148], ["H", "2c", 0.2253, 0.3276, 0.2947], ["H", "2c", 0.2567, 0.1709, 0.9784], ["H", "2c", 0.2768, 0.3265, 0.0419], ["H", "2c", 0.2635, 0.178, 0.2304], ["H", "2c", 0.2801, 0.3241, 0.1674], ["H", "2c", 0.2839, 0.1747, 0.1047], ["H", "2c", 0.5684, 0.1762, 0.5213], ["H", "2c", 0.562, 0.3249, 0.5839], ["H", "2c", 0.5657, 0.1739, 0.6465], ["H", "2c", 0.5789, 0.3272, 0.7092], ["H", "2c", 0.5871, 0.3217, 0.4583], ["H", "2c", 0.6046, 0.1703, 0.7727], ["H", "2c", 0.6272, 0.172, 0.3939], ["H", "2c", 0.6438, 0.3268, 0.8363], ["Si", "2c", 0.2076, 0.1657, 0.6068], ["Si", "2c", 0.2097, 0.3345, 0.5466], ["Si", "2c", 0.2144, 0.3343, 0.6672], ["Si", "2c", 0.2218, 0.1649, 0.4865], ["Si", "2c", 0.2306, 0.1655, 0.7274], ["Si", "2c", 0.2449, 0.3362, 0.4269], ["Si", "2c", 0.2564, 0.3353, 0.7872], ["Si", "2c", 0.3009, 0.1646, 0.8466], ["Si", "2c", 0.2926, 0.166, 0.3676], ["Si", "2c", 0.5657, 0.1646, 0.9031], ["Si", "2c", 0.5593, 0.3341, 0.3216], ["Si", "2c", 0.6057, 0.3354, 0.9626], ["Si", "2c", 0.6061, 0.1642, 0.2623], ["Si", "2c", 0.6266, 0.1654, 0.0223], ["Si", "2c", 0.6276, 0.3348, 0.2027], ["Si", "2c", 0.6373, 0.3344, 0.0825], ["Si", "2c", 0.6378, 0.1655, 0.1427], ["O", "1a", -0.0185, 0, 0.5442], ["O", "1a", -0.0138, 0, 0.6673], ["O", "1a", 0.027, 0, 0.4208], ["O", "1a", 0.033, 0, 0.7904], ["O", "1a", 0.0888, 0, 0.9147], ["O", "1a", 0.1046, 0, 0.295], ["O", "1a", 0.144, 0, 0.041], ["O", "1a", 0.1491, 0, 0.1673], ["O", "1a", 0.29, 0, 0.605], ["O", "1a", 0.3055, 0, 0.4853], ["O", "1a", 0.3115, 0, 0.7246], ["O", "1a", 0.3687, 0, 0.8383], ["O", "1a", 0.3642, 0, 0.3706], ["O", "1a", 0.4973, 0, 0.9113], ["O", "1a", 0.521, 0, 0.264], ["O", "1a", 0.5551, 0, 0.1448], ["O", "1a", 0.5453, 0, 0.0252], ["O", "1a", 0.6936, 0, 0.5843], ["O", "1a", 0.712, 0, 0.7102], ["O", "1a", 0.719, 0, 0.4578], ["O", "1a", 0.7773, 0, 0.836], ["O", "1a", 0.8032, 0, 0.3313], ["O", "1a", 0.8301, 0, 0.9599], ["O", "1a", 0.8558, 0, 0.2064], ["O", "1a", 0.8659, 0, 0.0831], ["O", "1b", -0.0057, 0.5, 0.4826], ["O", "1b", 0.0022, 0.5, 0.7288], ["O", "1b", 0.0671, 0.5, 0.8522], ["O", "1b", 0.0497, 0.5, 0.3576], ["O", "1b", 0.125, 0.5, 0.9778], ["O", "1b", 0.1315, 0.5, 0.231], ["O", "1b", 0.1522, 0.5, 0.1042], ["O", "1b", 0.2927, 0.5, 0.545], ["O", "1b", 0.2963, 0.5, 0.665], ["O", "1b", 0.3356, 0.5, 0.7827], ["O", "1b", 0.3297, 0.5, 0.4269], ["O", "1b", 0.4839, 0.5, 0.3214], ["O", "1b", 0.5262, 0.5, 0.967], ["O", "1b", 0.5442, 0.5, 0.2048], ["O", "1b", 0.5552, 0.5, 0.0848], ["O", "1b", 0.6978, 0.5, 0.6472], ["O", "1b", 0.6993, 0.5, 0.5213], ["O", "1b", 0.7363, 0.5, 0.7732], ["O", "1b", 0.7476, 0.5, 0.3939], ["O", "1b", 0.8003, 0.5, 0.8982], ["O", "1b", 0.825, 0.5, 0.2682], ["O", "1b", 0.8554, 0.5, 0.0216], ["O", "1b", 0.8663, 0.5, 0.1447], ["O", "1b", 0.9792, 0.5, 0.6058], ["O", "2c", -0.0118, 0.1661, 0.606], ["O", "2c", -0.0096, 0.3342, 0.5446], ["O", "2c", -0.0049, 0.3336, 0.6674], ["O", "2c", 0.0028, 0.1653, 0.4832], ["O", "2c", 0.0115, 0.1665, 0.7288], ["O", "2c", 0.0269, 0.3359, 0.4216], ["O", "2c", 0.0381, 0.3335, 0.7899], ["O", "2c", 0.0772, 0.1722, 0.3587], ["O", "2c", 0.0848, 0.1675, 0.8531], ["O", "2c", 0.0909, 0.3315, 0.9151], ["O", "2c", 0.0935, 0.333, 0.2945], ["O", "2c", 0.1246, 0.1667, 0.9781], ["O", "2c", 0.132, 0.1689, 0.2308], ["O", "2c", 0.1448, 0.3324, 0.0414], ["O", "2c", 0.1483, 0.3319, 0.1675], ["O", "2c", 0.152, 0.1678, 0.1044], ["O", "2c", 0.2909, 0.2588, 0.5782], ["O", "2c", 0.2936, 0.2417, 0.6381], ["O", "2c", 0.2975, 0.2405, 0.5185], ["O", "2c", 0.3054, 0.2588, 0.6981], ["O", "2c", 0.314, 0.2593, 0.4591], ["O", "2c", 0.3268, 0.2389, 0.7581], ["O", "2c", 0.3573, 0.2675, 0.8178], ["O", "2c", 0.3448, 0.2443, 0.4002], ["O", "2c", 0.4346, 0.2221, 0.8747], ["O", "2c", 0.4276, 0.244, 0.3439], ["O", "2c", 0.5069, 0.2681, 0.9317], ["O", "2c", 0.5089, 0.2653, 0.2879], ["O", "2c", 0.533, 0.2379, 0.9913], ["O", "2c", 0.537, 0.2353, 0.2295], ["O", "2c", 0.5493, 0.2603, 0.0512], ["O", "2c", 0.5512, 0.2624, 0.1705], ["O", "2c", 0.5554, 0.2393, 0.111], ["O", "2c", 0.6939, 0.3322, 0.5841], ["O", "2c", 0.6977, 0.1676, 0.647], ["O", "2c", 0.7001, 0.1681, 0.5212], ["O", "2c", 0.7109, 0.3326, 0.7098], ["O", "2c", 0.7186, 0.3311, 0.4579], ["O", "2c", 0.7366, 0.1666, 0.7728], ["O", "2c", 0.759, 0.167, 0.3943], ["O", "2c", 0.7755, 0.3316, 0.8357], ["O", "2c", 0.7825, 0.1675, 0.8972], ["O", "2c", 0.7752, 0.3281, 0.3302], ["O", "2c", 0.8244, 0.3335, 0.9603], ["O", "2c", 0.8243, 0.1639, 0.2674], ["O", "2c", 0.8458, 0.1663, 0.0215], ["O", "2c", 0.8467, 0.3347, 0.2058], ["O", "2c", 0.8572, 0.1658, 0.1444], ["O", "2c", 0.8567, 0.3339, 0.083]], "relaxed_in": "r²SCAN", "starting_structure": "a measured one from the Crystallography Open Database"}, "notes_on_the_results": {"notes": ["Thermal expansion, quasi-harmonic to first order, in the DFT code with r²SCAN. The expansion isn't settled, since in the learned potentials PET-OMAD, PET-MAD and PET-OMat, which relax the structure in place of DFT, the crystal has imaginary modes of 87i, 96i and 74i cm⁻¹ at rest or under a slight strain, and DFT's own test of its stability couldn't be completed. Also, some modes change so steeply with strain that the approximation fails by 300 K, as it does near a soft mode or in a very anharmonic crystal. The mode most at fault lies at 24 cm⁻¹, with 91% of its kinetic energy on O, and has a Grüneisen parameter of −68.2. Taken at face value it gives a mean linear coefficient of 6.4 × 10⁻⁶/K. The numbers that follow may be far off, and aren't counted as results. The phonons are frozen waves at one special wavevector, in a supercell of 582 atoms, with the crystal pulled and pushed by up to 0.8%. The wavevectors were chosen from the lattice alone, since none of the learned potentials could guide the choice.", "At 300 K the mean linear coefficient is 6.4 × 10⁻⁶/K. The mean coefficient is 0.7 at 100 K, 4.3 at 200 K, 7.7 at 400 K, 8.5 at 500 K, 9.3 at 700 K, 9.8 at 1000 K and 10.0 at 1300 K, and averages 8.8 from 300 to 1000 K. The modes and the stiffness are kept as at 0 K, so a real crystal's coefficient usually rises further when hot.", "At 300 K the coefficient is the mean Grüneisen parameter, 0.41, times the heat capacity, 2.49 J/(K cm³), over three times the bulk modulus, 52.6 GPa by Reuss's bound, all at the volume that zero-point motion gives at 0 K. The first two multiply to the thermal pressure coefficient, by which the pressure rises at fixed volume: 1.02 MPa/K. The full quasi-harmonic approximation, which lets the crystal soften as it swells, gives 7.0 × 10⁻⁶/K, and in insulators tends to overshoot. Here the full approximation takes each frequency as a straight line in the strain. In our test on seven cubic crystals, a fifth to a third of its rise over the first-order value came from that simplification.", "The lowest third of the modes, at 233 cm⁻¹ on average and with 62% of their kinetic energy on O, have a Grüneisen parameter of 0.33, and add 2.5 × 10⁻⁶/K to the mean coefficient. For the middle third (458 cm⁻¹, 58% on O) those are 0.49 and 2.9, and for the highest (1474 cm⁻¹, 50% on H) 0.46 and 1.0. Each parameter may be off by 0.4 or more.", "Modes with a negative Grüneisen parameter, which stiffen as the crystal swells, take 1.7 × 10⁻⁶/K from the mean coefficient, which is 21% of what the rest adds. They lie at 45 cm⁻¹ on average, with 82% of their kinetic energy on O.", "Zero-point motion changes the static crystal's volume by +1.08%, and warming to 300 K by a further +0.23%, which makes 10.15 Å³ per atom. The bulk modulus, 59.8 GPa in the static crystal, changes far more steeply with that than a crystal's usually does. So the 51.1 GPa that it comes to when warm isn't counted as a result, and the coefficients, which are divided by it, are less sure. The heat capacity at 300 K is 15.2 J/(K·mol of atoms) at constant volume, and 15.2 at constant pressure.", "The calculated modes' frequencies follow, in cm⁻¹ at the volume of 0 K, with each one's Grüneisen parameter under an even pressure in brackets. At q = (0, 0, 1/2): 10 (−3.36), 11 (−2.66), 20 (0.09), 20 (0.11), 32 (−1.05), 33 (−0.36), 36 (−1.33), 39 (−1.15), 41 (−39), 59 (0.15), 60 (0.14), 61 (0.68), 66 (0.53), 74 (−4.99), 89 (0.77), 94 (0.18), 94 (0.09), 97 (−0.33), 97 (0.16), 97 (0.18), 100 (0.06), 102 (0.31), 111 (−1.25), 117 (0.13), 119 (−0.30), 124 (0.76), 125 (0.70), 128 (0.28), 129 (0.28), 131 (0.51), 133 (0.61), 133 (−0.15), 134 (0.30), 134 (0.09), 135 (0.31), 136 (0.29), 137 (0.20), 140 (0.25), 140 (1.45), 141 (0.40), 144 (0.04), 144 (0.35), 145 (0.73), 146 (0.47), 146 (0.37), 147 (0.78), 148 (0.38), 149 (0.81), 149 (0.14), 151 (0.58), 151 (1.00), 152 (0.91), 152 (0.33), 155 (0.89), 156 (0.37), 157 (1.19), 158 (0.26), 160 (1.09), 161 (0.47), 164 (0.71), 166 (0.82), 166 (0.58), 168 (0.63), 169 (0.69), 170 (0.55), 170 (0.52), 171 (0.88), 173 (0.52), 174 (0.44), 175 (0.54), 176 (0.68), 177 (0.52), 178 (0.51), 179 (0.14), 179 (0.53), 180 (0.48), 182 (0.92), 183 (0.88), 184 (0.42), 185 (0.86), 186 (0.37), 187 (0.57), 189 (0.61), 190 (0.30), 192 (0.31), 193 (0.30), 193 (0.44), 194 (0.47), 195 (0.35), 195 (0.46), 196 (0.87), 196 (0.82), 198 (0.38), 199 (0.74), 199 (0.52), 199 (0.80), 200 (0.48), 201 (0.53), 202 (0.28), 204 (0.23), 204 (0.44), 205 (0.46), 205 (0.61), 206 (0.55), 206 (0.58), 206 (0.57), 208 (0.56), 208 (0.75), 208 (0.27), 209 (0.55), 209 (0.75), 210 (0.50), 212 (0.37), 213 (0.58), 213 (0.31), 214 (0.90), 216 (0.71), 217 (0.64), 218 (0.42), 219 (0.39), 220 (0.30), 221 (0.85), 222 (0.73), 223 (1.12), 224 (0.94), 225 (1.05), 226 (0.72), 226 (1.02), 227 (0.97), 227 (0.44), 229 (0.69), 230 (1.16), 230 (0.74), 231 (1.31), 232 (1.26), 233 (0.76), 233 (0.95), 234 (0.89), 234 (0.72), 235 (1.14), 235 (0.88), 236 (0.61), 236 (1.05), 237 (1.00), 238 (1.17), 238 (1.22), 238 (0.86), 238 (1.33), 239 (1.04), 241 (1.03), 241 (1.27), 241 (1.11), 242 (1.07), 244 (1.03), 244 (0.97), 246 (0.83), 246 (1.02), 248 (1.02), 248 (1.08), 248 (0.77), 250 (0.77), 251 (0.56), 253 (0.57), 254 (0.89), 254 (1.17), 258 (0.96), 258 (0.67), 259 (0.95), 259 (1.33), 261 (0.71), 261 (1.34), 262 (0.62), 263 (0.92), 264 (0.41), 264 (0.50), 265 (0.37), 265 (0.82), 265 (0.47), 266 (0.75), 267 (0.99), 269 (1.26), 269 (1.30), 270 (0.33), 270 (0.62), 271 (0.30), 272 (0.45), 272 (1.31), 272 (1.44), 273 (0.38), 273 (1.32), 276 (0.42), 278 (0.94), 278 (0.30), 280 (0.61), 281 (0.56), 281 (0.74), 283 (0.61), 286 (0.38), 287 (0.60), 289 (0.46), 289 (0.42), 290 (0.37), 291 (0.38), 292 (0.29), 292 (0.52), 293 (0.36), 294 (0.57), 294 (0.38), 295 (0.54), 296 (0.44), 298 (0.50), 298 (0.42), 299 (0.45), 299 (0.33), 300 (0.31), 301 (0.42), 303 (0.39), 304 (0.38), 304 (0.42), 305 (0.45), 306 (0.40), 306 (0.26), 306 (0.37), 307 (0.36), 307 (0.31), 307 (0.42), 309 (0.46), 309 (0.35), 309 (0.44), 311 (0.35), 312 (0.26), 312 (0.43), 312 (0.48), 313 (0.41), 313 (0.42), 314 (0.35), 314 (0.40), 314 (0.43), 315 (0.47), 316 (0.45), 317 (0.38), 317 (0.32), 318 (0.35), 320 (0.45), 2 × 321 (0.44), 322 (0.57), 324 (0.36), 324 (0.42), 324 (0.36), 325 (0.45), 325 (0.31), 325 (0.36), 326 (0.39), 327 (0.47), 328 (0.28), 328 (0.37), 328 (0.39), 329 (0.41), 329 (0.33), 330 (0.27), 331 (0.31), 332 (0.38), 333 (0.33), 334 (0.31), 335 (0.34), 335 (0.48), 336 (0.33), 336 (0.32), 336 (0.64), 338 (0.48), 339 (0.69), 340 (0.30), 340 (0.38), 340 (0.29), 340 (0.32), 341 (0.33), 342 (0.46), 342 (0.39), 344 (0.43), 345 (0.21), 346 (0.42), 346 (0.38), 347 (0.24), 350 (0.41), 350 (0.44), 353 (0.26), 354 (0.39), 355 (0.22), 356 (0.30), 357 (0.25), 358 (0.43), 358 (0.58), 359 (0.41), 359 (0.42), 360 (0.36), 360 (0.52), 360 (0.49), 361 (0.42), 361 (0.24), 363 (0.45), 364 (0.36), 364 (0.37), 366 (0.42), 366 (0.31), 366 (0.27), 367 (0.41), 368 (0.32), 368 (0.49), 368 (0.46), 372 (0.38), 373 (0.33), 374 (0.37), 374 (0.39), 375 (0.37), 376 (0.70), 376 (0.37), 377 (0.35), 378 (0.40), 378 (0.27), 378 (0.41), 378 (0.31), 378 (0.44), 379 (0.43), 379 (0.36), 380 (0.28), 380 (0.42), 381 (0.52), 381 (0.25), 381 (0.44), 382 (0.26), 383 (0.47), 383 (0.50), 383 (0.30), 383 (0.26), 384 (0.44), 384 (0.38), 385 (0.28), 385 (0.39), 385 (0.28), 386 (0.38), 386 (0.30), 386 (0.35), 387 (0.47), 388 (0.53), 389 (0.26), 389 (0.27), 390 (0.53), 391 (0.39), 394 (0.32), 395 (0.17), 395 (0.26), 397 (0.30), 397 (0.23), 397 (0.29), 397 (0.42), 399 (0.54), 400 (0.44), 400 (0.81), 400 (0.54), 401 (0.24), 402 (0.72), 405 (0.69), 405 (0.37), 405 (0.49), 406 (0.64), 407 (0.60), 407 (0.47), 408 (0.75), 409 (0.52), 409 (0.76), 409 (0.79), 409 (0.51), 410 (0.72), 410 (0.76), 411 (0.69), 412 (0.41), 413 (0.75), 413 (0.50), 413 (0.76), 414 (0.78), 414 (0.59), 415 (0.62), 415 (0.70), 415 (0.75), 416 (0.61), 416 (0.68), 416 (0.72), 417 (0.71), 417 (0.62), 417 (0.81), 418 (0.76), 418 (0.62), 419 (0.73), 419 (0.81), 419 (0.64), 420 (0.69), 420 (0.84), 420 (0.86), 420 (0.71), 420 (0.85), 421 (0.60), 421 (0.69), 421 (0.75), 422 (0.66), 422 (0.72), 422 (0.66), 422 (0.78), 423 (0.66), 424 (0.54), 424 (0.66), 425 (0.68), 425 (0.57), 426 (0.75), 426 (0.56), 427 (0.45), 428 (0.45), 428 (0.51), 428 (0.40), 428 (0.69), 429 (0.43), 429 (0.56), 429 (0.69), 430 (0.57), 430 (0.62), 430 (0.69), 431 (0.60), 431 (0.53), 431 (0.67), 432 (0.64), 432 (0.35), 434 (0.52), 434 (0.67), 435 (0.58), 436 (0.31), 437 (0.59), 438 (0.63), 439 (0.64), 2 × 439 (0.62), 440 (0.61), 440 (0.57), 442 (0.62), 442 (0.51), 2 × 443 (0.59), 444 (0.55), 444 (0.67), 445 (0.65), 446 (0.49), 447 (0.61), 447 (0.66), 448 (0.81), 449 (0.67), 449 (0.86), 450 (0.68), 453 (0.63), 460 (0.40), 461 (0.70), 461 (0.33), 462 (0.74), 465 (0.59), 466 (0.54), 466 (0.60), 467 (0.70), 467 (0.49), 468 (0.60), 468 (0.69), 469 (0.54), 469 (0.52), 470 (0.54), 470 (0.69), 470 (0.65), 470 (0.75), 471 (0.55), 471 (0.60), 473 (0.56), 473 (0.73), 474 (0.76), 474 (0.58), 474 (0.84), 474 (0.76), 474 (0.61), 476 (0.52), 476 (0.56), 477 (0.57), 479 (0.77), 480 (0.51), 481 (0.54), 482 (0.51), 482 (0.59), 483 (0.55), 484 (0.59), 485 (0.54), 485 (0.61), 486 (0.62), 488 (0.44), 488 (0.49), 490 (0.57), 495 (0.59), 495 (0.48), 495 (0.42), 495 (0.50), 495 (0.56), 496 (0.49), 497 (0.63), 497 (0.49), 498 (0.56), 498 (0.63), 498 (0.49), 500 (0.55), 501 (0.39), 503 (0.51), 504 (0.45), 504 (0.56), 504 (0.59), 506 (0.52), 506 (0.53), 507 (0.53), 508 (0.46), 509 (0.32), 509 (0.48), 510 (0.43), 2 × 511 (0.42), 512 (0.41), 512 (0.39), 513 (0.40), 514 (0.33), 515 (0.33), 519 (0.31), 521 (0.45), 522 (0.47), 524 (0.49), 526 (0.43), 527 (0.46), 529 (0.42), 533 (0.36), 536 (0.35), 538 (0.38), 539 (0.34), 542 (0.29), 543 (0.34), 543 (0.36), 544 (0.34), 544 (0.35), 546 (0.31), 549 (0.29), 554 (0.27), 555 (0.19), 563 (0.24), 565 (0.27), 565 (0.67), 596 (0.46), 599 (−0.04), 600 (0.28), 604 (0.69), 605 (−0.25), 605 (0.14), 605 (0.31), 611 (−0.03), 612 (−0.02), 614 (0.05), 615 (0.05), 616 (−0.05), 617 (0.01), 618 (0.04), 619 (0.09), 621 (0.01), 622 (−0.01), 623 (0.38), 624 (0.17), 624 (0.15), 625 (0.10), 625 (0.06), 628 (0.27), 628 (0.08), 629 (0.13), 629 (0.48), 630 (0.17), 630 (0.46), 632 (0.21), 633 (0.18), 634 (0.27), 635 (0.16), 635 (0.35), 635 (0.14), 636 (0.54), 637 (0.30), 638 (0.36), 640 (0.64), 640 (0.38), 643 (0.47), 643 (0.24), 646 (0.44), 648 (0.51), 649 (0.37), 649 (0.31), 650 (0.33), 650 (0.37), 652 (0.25), 652 (0.39), 654 (0.36), 655 (0.42), 655 (0.33), 656 (0.28), 657 (0.56), 659 (0.35), 660 (0.55), 660 (0.28), 662 (0.49), 663 (0.19), 663 (0.34), 663 (0.45), 664 (0.30), 665 (0.41), 666 (0.36), 667 (0.32), 2 × 668 (0.30), 670 (0.52), 670 (0.16), 671 (0.28), 672 (0.28), 673 (0.35), 675 (0.28), 675 (0.34), 676 (0.29), 676 (0.49), 678 (0.24), 679 (0.33), 679 (0.32), 680 (0.61), 681 (0.40), 682 (0.37), 683 (0.75), 683 (0.44), 684 (0.32), 688 (0.56), 689 (0.29), 689 (0.18), 689 (0.43), 691 (0.87), 691 (0.88), 692 (0.62), 693 (0.35), 694 (0.63), 696 (0.32), 698 (0.76), 700 (0.16), 704 (0.68), 705 (0.13), 708 (0.51), 709 (0.32), 710 (0.53), 712 (0.59), 712 (0.40), 715 (0.26), 716 (0.45), 716 (0.47), 719 (0.31), 725 (0.55), 729 (0.42), 730 (0.55), 731 (0.47), 736 (0.43), 740 (0.51), 740 (0.48), 742 (0.39), 745 (0.48), 745 (0.55), 748 (0.40), 749 (0.29), 750 (0.48), 752 (0.60), 755 (0.35), 755 (0.30), 756 (0.41), 759 (0.41), 759 (0.55), 759 (0.35), 761 (0.61), 761 (0.36), 763 (0.68), 764 (0.82), 764 (0.51), 769 (0.66), 769 (0.53), 774 (0.45), 775 (0.59), 776 (0.48), 779 (0.54), 780 (0.57), 781 (0.73), 782 (0.55), 783 (0.47), 784 (0.49), 784 (0.56), 785 (0.79), 786 (0.57), 789 (0.54), 789 (0.77), 791 (0.56), 791 (0.76), 792 (0.76), 794 (0.76), 795 (0.82), 795 (0.55), 796 (0.54), 796 (0.56), 797 (0.72), 797 (0.55), 798 (0.75), 798 (0.54), 800 (0.75), 800 (0.53), 800 (0.75), 803 (0.55), 808 (0.49), 811 (0.54), 812 (0.50), 815 (0.54), 816 (0.57), 818 (0.63), 820 (0.65), 824 (0.52), 939 (0.61), 947 (0.68), 955 (0.51), 957 (0.39), 958 (0.51), 960 (0.40), 960 (0.52), 962 (0.43), 964 (0.52), 968 (0.44), 968 (0.49), 971 (0.33), 971 (0.43), 972 (0.65), 972 (0.62), 973 (0.47), 977 (0.49), 980 (0.57), 983 (0.38), 985 (0.42), 986 (0.53), 987 (0.36), 992 (0.46), 994 (0.57), 997 (0.48), 1001 (0.54), 1003 (0.49), 1004 (0.48), 1005 (0.34), 1005 (0.48), 1005 (0.53), 1009 (0.50), 1009 (0.49), 1009 (0.53), 1011 (0.50), 1014 (0.47), 1014 (0.52), 1015 (0.53), 1016 (0.48), 1016 (0.49), 1016 (0.52), 1017 (0.58), 1022 (0.51), 1023 (0.48), 1030 (0.48), 1032 (0.46), 1039 (0.45), 1040 (0.44), 1046 (0.42), 1046 (0.43), 1048 (0.81), 1071 (0.42), 1072 (0.40), 1072 (0.41), 1072 (0.25), 1073 (0.37), 1074 (0.38), 1077 (0.40), 1079 (0.36), 1079 (0.26), 1079 (0.40), 1082 (0.39), 1084 (0.42), 1085 (0.34), 1088 (0.30), 1089 (0.38), 1091 (0.35), 1093 (0.33), 1094 (0.38), 1096 (0.15), 1097 (0.37), 1097 (0.36), 1099 (0.27), 1103 (0.33), 1103 (0.38), 1106 (0.43), 1106 (0.51), 1107 (0.41), 1117 (0.30), 1121 (0.50), 1128 (0.22), 1135 (0.43), 1136 (0.55), 1185 (0.78), 1209 (0.80), 3765 (−0.16), 3765 (−0.15), 3785 (−0.12), 3786 (−0.12), 3797 (−0.11), 3798 (−0.11), 3800 (−0.11), 2 × 3801 (−0.10), 3802 (−0.10), 3803 (−0.09), 3804 (−0.09), 3804 (−0.11), 3804 (−0.09), 3806 (−0.09), 3806 (−0.10), 3807 (−0.07), 3808 (−0.08), 3808 (−0.07), 3809 (−0.09), 3809 (−0.07), 3811 (−0.07), 3811 (−0.08), 3814 (−0.05), 3817 (−0.07), 3818 (−0.04), 3818 (−0.05), 3821 (−0.04), 3823 (−0.05), 3824 (−0.03), 3827 (0.04), 3827 (−0.05), 3827 (−0.02), 3830 (0.04), 3832 (−0.03), 3832 (0.05), 3836 (0.02), 3836 (−0.03), 3837 (0.00), 3839 (0.00), 3840 (−0.07), 2 × 3840 (0.01), 3843 (0.00), 3844 (−0.04), 3846 (−0.03), 3850 (−0.02), 2 × 3852 (0.03), 2 × 3855 (0.04), 2 × 3858 (0.03), 3 × 3860 (0.03), 3 × 3861 (0.03), 3862 (0.03), 2 × 3869 (0.03). Here q is in the reciprocal axes of the conventional cell.", "In DFT the crystal is stable at the wavevectors that give these numbers, at the volume that it has at rest. If it has a very soft mode after all, DFT's wavevectors miss what that adds. Left out are defects, melting and other changes of phase, and any anharmonicity beyond the modes' shift with strain."]}, "run_times": {"this_calculation": ["The learned potential PET-OMAD, relaxation, and quasi-harmonic phonons in supercells (291-atom unit cell): 9.5 h on 16 vCPUs (Intel Xeon).", "The learned potential PET-MAD, relaxation, and quasi-harmonic phonons in supercells (291-atom unit cell): 14 h on 16 vCPUs (Intel Xeon).", "The learned potential PET-OMat, relaxation, and quasi-harmonic phonons in supercells (291-atom unit cell): 14 h on 16 vCPUs (AMD EPYC).", "The learned potential PET-MAD, search for soft phonons and shears in small supercells, with nothing relaxed, unfinished (291-atom unit cell): 5.5 min on 16 vCPUs (AMD EPYC).", "r²SCAN single point, 1940 runs: from 2.4 min (291 atoms, 18 k-points) to 43 min (582 atoms, 8 k-points) on 16 vCPUs, summing to 254 h.", "r²SCAN single point, 8 runs (582 atoms, 8 k-points): 6.0 to 18 min each on 32 vCPUs, summing to 66 min.", "Together these used 4717 vCPU-hours."]}}